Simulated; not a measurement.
{"formula": "Rb2VCl6", "space_group": "Immm", "property": "magnetic ground state among collinear orders", "method": {"name": "r²SCAN+U+rVV10 (U = 1 eV on V)", "program": "dft", "known_error": "On oxides and halides with a U in our tests, it told rightly whether a magnet has a net moment or is an antiferromagnet in 158 of 184, missed measured ordered moments by 0.3 μB on average, and gave an order to 10 of 11 that really have none. Its competing phases and elements may have used any of our builds. Put on one zero, their energies agreed within 0.13 meV per atom in nine of ten, but about one magnetic run in fifty ended in another state."}, "notes": ["The moments are spins alone, and a site's is that within a sphere whose radius is about 0.4 of its atom's shortest bond.", "In our tests on five chlorides and bromides, the gap in r²SCAN with a U was up to 1.5 eV too narrow.", "A U can give moments to a compound with one d electron that really has none, as it does the metal SrVO₃, and VO₂, whose ions really pair.", "With a U, an order of the d orbitals can distort a crystal far more than it really does."], "caution": "Some of these results are doubtful; see the notes after them.", "structure": {"cell": {"a": 6.854, "b": 6.891, "c": 9.958}, "sites": [["Rb", "4i", 0, 0, 0.2502], ["V", "2b", 0, 0.5, 0.5], ["Cl", "4j", 0.5, 0, 0.2346], ["Cl", "8n", 0.2629, 0.238, 0]], "relaxed_in": "r²SCAN+U+rVV10 (U = 1 eV on V)", "starting_structure": "a calculated one from the Materials Project"}, "values": {"magnetic_order": "ferromagnetic", "kind_of_order_is_decided_in_this_method": false, "net_moment_μB_per_formula_unit": 1.0, "magnetisation_T": 0.05, "site_moments_μB": {"V": 0.97}, "list_of_orders": [{"order": "parallel spins", "energy_meV_per_magnetic_atom": 0}, {"order": "spins opposed in all of the V–V pairs at 6.85 Å, all at 6.89 Å and half at 6.96 Å", "energy_meV_per_magnetic_atom": 0.3}, {"order": "spins opposed in all of the V–V pairs at 6.85 Å, none at 6.89 Å and half at 6.96 Å", "energy_meV_per_magnetic_atom": 0.3}, {"order": "spins opposed in none of the V–V pairs at 6.85 Å, all at 6.89 Å and half at 6.96 Å", "energy_meV_per_magnetic_atom": 0.4}]}, "ground_state": {"method": "r²SCAN+U+rVV10", "program": "dft", "energy_above_hull_meV_per_atom": 0}, "notes_on_the_results": {"notes": ["By their coarse meshes of k-points, the list's energies can be several meV off.", "The lowest orders that were compared lie within 1 meV per magnetic atom of each other, so in this method the crystal would order only below about 10 K, if at all, unless other pairs of spins couple more strongly.", "The crystal's structure is within 0.1 Å of space group I4/mmm.", "The crystal's relaxation began in space group Fm-3m with 9 atoms in the primitive cell, and didn't keep that symmetry.", "The magnetic order is undecided, since the lowest states are too close to rank with confidence. One of them has opposed spins and no net moment, and the values are for another.", "This is the lowest state found from six collinear starts. The list's distances and energies, per V, are from rougher runs with fewer k-points, on the structure relaxed from parallel spins. With the full k-points, and relaxed only where that promised a gain, the best other state lies 0.3 meV per V higher. The gap depends on the order: in r²SCAN+U+rVV10 and on the same k-points, another state, with opposed spins and no net moment, has a gap that is 0.26 eV wider. The list leaves out further states, from +0.8 up.", "The electrons with a U may settle in several states, and this is the lowest that a search found in this cell. The orbitals with a U have less symmetry than the starting structure, and the atoms were free to follow. A run that starts from free atoms' orbitals, with high parallel spins, ends instead in a metal. That lies 44 meV per atom above the lowest state that a search of the orbitals finds, with both on a starting guess that a learned potential had relaxed and DFT hadn't."]}}